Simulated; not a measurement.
{"formula": "TbRu2Ge2", "space_group": "I4/mmm", "property": "Bader charges", "method": {"name": "r²SCAN, with Bader's analysis of the density", "program": "our DFT code", "known_error": "In our tests on ten compounds of lanthanides with 4f in the core, our DFT code's charge on the lanthanide was 0.03 to 0.08 e higher than VASP's, and no other element's differed by more."}, "notes": ["A Bader charge is not an oxidation state: in a salt it's usually smaller, and in an alloy it also counts how the atoms share the space.", "Our own script averages the atoms' charges, and gives any maximum of the density on a bond between two like atoms of a non-metal or metalloid to those atoms.", "Electrons between the atoms, as in an electride, count as an atom's unless the density has a maximum there.", "The remaining notes are on the crystal's structure and ground state.", "Tb is calculated as trivalent, with its 4f electrons held in the core, so their moment and levels are left out. Its PAW file is pslibrary's, regenerated with an added f projector that was set by agreement with VASP."], "structure": {"cell": {"a": 4.24, "c": 9.809}, "sites": [["Tb", "2a", 0, 0, 0], ["Ru", "4d", 0, 0.5, 0.25], ["Ge", "4e", 0, 0, 0.369]], "relaxed_in": "r²SCAN", "starting_structure": "a measured one from the Crystallography Open Database"}, "values": {"mean_charges_e": {"Tb": 1.7, "Ru": -0.65, "Ge": -0.2}, "mean_basin_volumes_Å3": {"Tb": 17.0, "Ru": 18.9, "Ge": 16.7}}, "ground_state": {"method": "r²SCAN", "program": "our DFT code", "energy_above_hull_meV_per_atom": 0, "magnetic_order_without_4f_moments": "none"}, "run_times": {"this_property": ["Our DFT code, r²SCAN single point with Bader charges (5 atoms, 972 k-points): 13 s on 4 vCPUs (AMD EPYC)."]}}